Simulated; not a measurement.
{"formula": "La3Cr2N6", "space_group": "I4/mmm", "property": "altermagnetism and spin splitting", "method": {"name": "r²SCAN", "program": "dft", "known_error": "Its classing of a given order agreed with a second analysis for all 137 antiferromagnets in our tests, so it is as sure as the calculated order and structure."}, "notes": ["The remaining notes are on the crystal's structure and ground state.", "r²SCAN can give a metal moments that are too large, or that the real one lacks, and can choose the wrong order."], "structure": {"cell": {"a": 3.846, "c": 20.057}, "sites": [["La", "2a", 0, 0, 0], ["La", "4e", 0, 0, 0.1802], ["Cr", "4e", 0, 0, 0.3982], ["N", "4e", 0, 0, 0.3066], ["N", "8g", 0, 0.5, 0.0865]], "relaxed_in": "r²SCAN", "starting_structure": "a calculated one from the Materials Project"}, "values": {"is_altermagnet": false, "largest_spin_moment_within_a_sphere_μB": 1.23}, "ground_state": {"method": "r²SCAN", "program": "dft", "energy_above_hull_meV_per_atom": 111, "magnetic_order": "antiferromagnetic"}, "notes_on_the_results": {"notes": ["In the calculated order, spins are parallel out to 3.85 Å, and opposed in all of the Cr–Cr pairs at 4.08 Å and in none at 5.44 Å. The real crystal's pattern can be another.", "It isn't an altermagnet, since an inversion takes one spin's atoms to the other's, which makes the two spins' bands the same at every k-point. None of the orders that were searched is one."]}}